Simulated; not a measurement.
{"formula": "MgAl2TeO6", "space_group": "C2/c", "property": "Bader charges", "method": {"name": "r²SCAN, with Bader's analysis of the density", "program": "our DFT code", "known_error": "In our tests on over 100 crystals, our DFT code's and VASP's mean charges of an element differed by 0.01 e in the median, and by about 0.3 e at most, in perchlorates, where our DFT code's match a calculation with all the electrons."}, "notes": ["Sites are numbered by element in the order of the structure's list, and are given only where an element's atoms differ by 0.05 e or more.", "A Bader charge is not an oxidation state: in a salt it's usually smaller, and in an alloy it also counts how the atoms share the space.", "Our own script averages the atoms' charges, and gives any maximum of the density on a bond between two like atoms of a non-metal or metalloid to those atoms.", "The values leave out spin–orbit coupling.", "The remaining notes are on the crystal's structure and ground state.", "The gap in r²SCAN is typically 20 to 30% too narrow, by our tests."], "structure": {"cell": {"a": 10.083, "b": 8.618, "c": 5.475, "beta": 104.35}, "sites": [["Mg", "4e", 0, 0.0938, 0.25], ["Al", "8f", 0.2089, 0.405, 0.2597], ["Te", "4e", 0, 0.7186, 0.25], ["O", "8f", 0.1047, 0.1087, 0.6469], ["O", "8f", 0.1198, 0.2398, 0.1125], ["O", "8f", 0.1653, 0.4454, 0.54]], "relaxed_in": "r²SCAN", "starting_structure": "a calculated one from the Alexandria database"}, "values": {"mean_charges_e": {"Mg": 1.77, "Al": 2.57, "Te": 2.44, "O": -1.56}, "charges_of_unlike_sites_e": {"O1": -1.51, "O2": -1.52, "O3": -1.64}, "mean_basin_volumes_Å3": {"Mg": 4.8, "Al": 3.6, "Te": 14.5, "O": 14.8}}, "ground_state": {"method": "r²SCAN", "program": "our DFT code", "energy_above_hull_meV_per_atom": 72, "magnetic_order": "none"}, "run_times": {"this_property": ["Our DFT code, r²SCAN single point with Bader charges (20 atoms, 180 k-points): 10 s on 16 vCPUs (AMD EPYC)."]}}